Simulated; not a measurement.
{"formula": "Rb6OSI2", "space_group": "Fm-3m", "property": "orbital make-up of the electronic states", "method": {"name": "r²SCAN+rVV10, with Löwdin's projections of the states", "program": "our DFT code", "known_error": "In our tests on 61 crystals, our DFT code and VASP agreed within 0.05 eV on a centre and 1 point on a share nine times in ten, but another choice of orbitals often changes a share by 10 to 60% of itself, and typically moves a centre by 0.1 eV, or by 0.3 for an early metal's d and 0.7 for a metal's p."}, "notes": ["Our DFT code projects the states on free atoms' orbitals, made orthogonal by Löwdin's method, and our own script averages over energy, so counts and shares are approximate.", "A shell's centre is the mean energy of the middle 80% of its filled states, over all its element's atoms, and its marks are the means around their 10% and 90% points. Its count includes its share of the bonds, so a formally empty shell has one too.", "What a shell has below the lowest energy that is counted, as in the 2s bands of N, O and F, is left out, so its count can be short.", "Energies are from the valence-band top, and states are counted down to −12 eV, or −17 for Rb 4p. A shell may have gaps between its marks, so its centre is a mean and needn't be a level. Weight in a distant band can pull a mark far out, and the centre too.", "The shares of the highest filled and the lowest empty state are means over any states that are degenerate with them. Those within 0.3 eV can differ, since a flatter band nearby can outweigh that state.", "These states are calculated without spin–orbit coupling, which would split I 5p and Rb 4p.", "The remaining notes are on the crystal's structure and ground state.", "The gap in r²SCAN+rVV10 is typically 20 to 30% too narrow, by our tests."], "caution": "Some of these results are doubtful; see the notes after them.", "values": {"filled_shells": {"Rb 4p": {"electrons_per_atom": 6.0, "centre_eV": -11.58, "lower_mark_eV": -11.9, "upper_mark_eV": -11.1}, "O 2p": {"electrons_per_atom": 5.5, "centre_eV": -0.35, "lower_mark_eV": -1.0, "upper_mark_eV": -0.1}, "S 3p": {"electrons_per_atom": 5.5, "centre_eV": -0.81, "lower_mark_eV": -1.0, "upper_mark_eV": -0.2}, "I 5p": {"electrons_per_atom": 5.7, "centre_eV": -3.32, "lower_mark_eV": -3.5, "upper_mark_eV": -3.2}}, "shares_within_0.3_eV_of_the_valence_band_top_percent": {"O 2p": 68, "S 3p": 24, "the rest": 8}, "shares_within_0.3_eV_of_the_conduction_band_bottom_percent": {"I 5p": 1, "S 3p": 1, "O 2p": 1, "the rest": 96}, "shares_of_the_highest_filled_state_percent": {"O 2p": 63, "S 3p": 31, "the rest": 6}, "shares_of_the_lowest_empty_state_percent": {"the rest": 100}}, "structure": {"cell": {"a": 11.697}, "sites": [["Rb", "24e", 0.2329, 0, 0], ["O", "4a", 0, 0, 0], ["S", "4b", 0.5, 0.5, 0.5], ["I", "8c", 0.25, 0.25, 0.25]], "relaxed_in": "r²SCAN+rVV10", "starting_structure": "a calculated one from the Alexandria database"}, "ground_state": {"method": "r²SCAN+rVV10", "program": "our DFT code", "energy_above_hull_meV_per_atom": 61, "magnetic_order": "none"}, "notes_on_the_results": {"notes": ["The highest energy at which Rb 4p holds most of the states is −11.06 eV, and the next band begins 1.10 eV above that.", "The rest of the states lies in shells that aren't named, such as most elements' outer s, or in no orbital, as between the atoms. At the conduction-band bottom it is so large that the named shells are a poor description. Most metals' empty p shells aren't projected on, so their neighbours' counts and shares take in part of that weight."]}, "run_times": {"this_property": ["Our DFT code, r²SCAN+rVV10 single point with density of states (10 atoms, 4×4×4 k-mesh, 8×8×8 k-mesh for the density of states): 21 s on 16 vCPUs (Intel Xeon)."]}}